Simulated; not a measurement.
{"formula": "Ag2GaAlO4", "space_group": "P-3m1", "property": "point defect", "of": {"defect": "Mg on Ga's site"}, "method": {"name": "r²SCAN supercell at one k-point, searched from several starting structures in PBEsol, relaxed in VASP, given its energies by single points in our DFT code, corrected for its size, and set against HSE06's band edges", "program": "VASP 6.6.1 for the supercells' structures, with our DFT code for their energies, our DFT code for the band edges and the permittivity, and pydefect 0.10.1 for the correction", "known_error": "Twenty-four acceptors' levels were 0.26 eV from measured ones on average, and mostly too deep; formation energies were 0.5 eV off for Schottky and Frenkel pairs, nearly all in halides, and a like calculation of neutral oxygen vacancies was 0.8 eV off. All those tests but the oxygen vacancies' had VASP's energies for the supercells, and not our DFT code's. The cells weren't relaxed again in our DFT code, which would usually change the energies only slightly."}, "notes": ["Charges from +1 to −1 were calculated, in a supercell of 96 atoms whose images lie 10.2 Å apart. There, at one mean-value k-point, away from Γ, VASP relaxed eight defect structures with PBEsol, and then, with r²SCAN, the best at each charge that the defect held. A relaxation stops, often at its first step in the second functional, once it is predicted to gain under 4 meV more in the first or 8 meV in the second, and that gain is counted. One that runs out of steps may have up to 50 meV left. The size correction (after Kumagai and Oba) uses a static permittivity of 8.2 to 11.4 by axis.", "The remaining notes are on the crystal's structure and ground state.", "r²SCAN puts Cu's and Ag's filled d levels too high, so such a compound's gap is typically 0.8 to 1.5 eV too narrow, and can close."], "caution": "Some of these results are doubtful; see the notes after them.", "values": {"host_band_gap_eV": 2.42, "stable_charges": [0, -1], "further_charges_may_be_stable": true, "transition_levels": [{"charges": "0/-1", "above_valence_band_eV": null, "below_conduction_band_eV": null}], "formation_energy_with_fermi_level_at_valence_band_top_eV": {"0": null, "-1": 2.18}, "formation_energy_with_fermi_level_in_mid_gap_eV": 0.97, "growth_for_these_energies": {"chemical_potentials_from_elements_at_0_K_eV": {"Mg": -5.46, "Ga": -3.86}, "in_equilibrium_with": ["the phases into which the crystal would decompose, in its place", "elemental Ag", "solid AgAlO₂ from the Materials Project", "solid AgGaO₂ from the Materials Project", "solid Al₂O₃ from the Materials Project", "solid MgGaAlO₄ from OQMD"]}}, "structure": {"cell": {"a": 2.931, "c": 12.349}, "sites": [["Ag", "2d", "1/3", "2/3", 0.253], ["Ga", "1a", 0, 0, 0], ["Al", "1b", 0, 0, 0.5], ["O", "2d", "1/3", "2/3", 0.0827], ["O", "2d", "1/3", "2/3", 0.4238]], "relaxed_in": "r²SCAN", "starting_structure": "a calculated one from the Open Quantum Materials Database"}, "ground_state": {"method": "r²SCAN", "program": "our DFT code", "energy_above_hull_meV_per_atom": 8, "magnetic_order": "none"}, "notes_on_the_results": {"notes": ["Aligned by the mean electrostatic potential, HSE06's valence-band top lies 0.69 eV below r²SCAN's, and its conduction-band bottom 0.24 eV above r²SCAN's, whose gap is 1.49 eV with the supercell's settings. Unless it is said below, a deep level stays put while those edges move, so its depth changes by that edge's shift.", "The formation energies and levels are from single points in our DFT code with r²SCAN, at the same k-point, on the structures that VASP relaxed: the perfect cell's and the defect's at charges of 0 and −1. The elements' energies are our DFT code's too, as the chemical potentials are. The structures, the spins, the orbitals that decide which states count, the trapped hole's binding and the band masses are VASP's. So are r²SCAN's own gap and band edges above.", "The level (0/−1) isn't settled: at a charge of 0, the search for a trapped hole found only one that has at most a quarter of its orbital on any one atom, and whose depth this method can't give. Such a carrier can still be a small polaron that one atom shares with its neighbours. By r²SCAN or r²SCAN+rVV10, with the self-interaction taken out, most that we examined had over two thirds of their orbital on seven atoms. It isn't known whether the defect can turn positive.", "At a charge of −1, it has 6 O at 2.04 Å, where Ga had 6 O at 1.98 Å.", "By these energies the crystal can't form from O₂ at 1000 K and 1 bar (−1.10 eV for O), so, of the growths that its competing phases allow, the one that needs the least of that gas is taken, whether or not it is the best. These energies put the crystal 8 meV per atom above its competing phases of other formulas, which is within the functional's error, so it is taken as level with them, which narrows the chemical potentials' range or fixes them.", "These further numbers aren't settled. A state at a charge of 0 isn't counted, since a carrier might trap itself more deeply. If it is counted, then by r²SCAN's own states, at 0 and −1, (0/−1) lies 0.16 eV above the valence-band top. A carrier in a wide orbital is counted from its band edge there, and moves with it from r²SCAN to HSE06. The energy of a hole in a wide orbital depends on the cell. At its one k-point, the perfect crystal's highest filled level lies 0.04 eV below the valence-band top. At a charge of 0 the search for a trapped hole found one that is bound by 0.48 eV, but only 18% of it lies on its leading atom. The distortion that traps the hole costs 0.27 eV, so that its light would peak at 1.67 eV.", "These numbers aren't settled, and are only for information. With the Fermi level at the valence-band top, the formation energy came out at 1.95 eV or less at a charge of 0. A bound isn't a run's energy, but that of the next charge with a weakly bound carrier added.", "With the Fermi level less than 0.24 eV below the conduction-band bottom its energy is below zero, so it would form until it had pushed the Fermi level back.", "Only the nearest neighbours are listed, so longer bonds may be left out. HSE06 often makes so wide a gap too narrow, by a few tenths of an eV or, in the widest, by over 2 eV, so levels may lie further from one edge or both than is given, and one just inside the true gap may be missed. The edges' error also passes into the formation energies of charged states, and of those with a shallow or localised carrier."]}, "run_times": {"this_property": ["Our DFT code, r²SCAN single point, 4 runs: from 5 s (8 atoms, 128 k-points) to 3.8 min (96 atoms, 1 k-point, spin-polarised) on 4 vCPUs, summing to 6.9 min.", "Our DFT code, HSE06 single point with band energies (8 atoms, 225 k-points, bands at 3 k-points): 62 s on 16 vCPUs (AMD EPYC).", "Our DFT code, r²SCAN single point with band energies (8 atoms, 225 k-points, bands at 4 k-points): 7 s on 4 vCPUs (AMD EPYC).", "Our DFT code, r²SCAN DFPT Γ-point phonons, permittivity and Born charges with their ground state (8 atoms, 225 k-points, further k-points of its own for the field's response): 18 s on 16 vCPUs (AMD EPYC).", "pydefect, finite-size charge corrections, 10 runs: 2 to 3 s each on 4 vCPUs, summing to 26 s.", "Its runs, timed or not, include those on the perfect crystal, and any on an element, but not those behind its hull of competing phases."]}}